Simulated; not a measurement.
{"formula": "NaBaUO4", "space_group": "I4mm", "property": "band gap", "method": {"name": "HSE06, without phonons or spin–orbit coupling", "program": "dft", "known_error": "We have no test on such magnets, and in our tests on four magnetic dioxides of actinides HSE06 missed the measured gap by 0.3 eV on average."}, "notes": ["Whether the gap is direct is judged in the zone of the magnetic cell, which is twice as large as the crystal's primitive cell and folds its bands.", "Spin–orbit coupling, which is left out, splits a partly filled f shell, and may change this gap markedly.", "The remaining notes are on the crystal's structure and ground state.", "The ground state's moments on uranium are the spins alone, without the orbital moments that spin–orbit coupling brings. The real moments on uranium, and their order, may be quite different, or they may vanish.", "r²SCAN+U can choose the wrong magnetic order, or give one to a crystal that really has none."], "structure": {"cell": {"a": 4.375, "c": 12.947}, "sites": [["Na", "2a", 0, 0, 0], ["Ba", "2a", 0, 0, 0.3053], ["U", "2a", 0, 0, 0.6527], ["O", "2a", 0, 0, 0.4965], ["O", "2a", 0, 0, 0.8153], ["O", "4b", 0, 0.5, 0.1609]], "relaxed_in": "r²SCAN+U (U = 1 eV on uranium)", "starting_structure": "a calculated one from the Alexandria database"}, "values": {"band_gap_eV": 3.61, "gap_type": "indirect", "least_direct_gap_eV": 3.65, "band_gap_with_spin_orbit_eV": null, "sizes_of_the_largest_moments_within_atomic_spheres_μB": {"U": 0.83}}, "ground_state": {"method": "r²SCAN+U", "program": "dft", "energy_above_hull_meV_per_atom": 77, "band_gap_eV": 2.4, "band_gap_with_spin_orbit_eV": 1.97, "magnetic_order": "antiferromagnetic"}, "notes_on_the_results": {"notes": ["HSE06 with spin–orbit coupling isn't set up here for magnets. The change that the coupling makes in r²SCAN+U would leave a gap of 3.18 eV, but what it does to this partly filled shell there needn't hold in HSE06."]}, "run_times": {"this_property": ["HSE06 single point with band energies, 2 runs (14 atoms, 36 k-points, bands at 3 k-points, spin-polarised): 2.2 to 2.8 min each on 16 vCPUs.", "PBEsol+U single point, 2 runs (14 atoms, 3×3×3 k-mesh, spin-polarised): 7 to 9 s each on 4 vCPUs (AMD EPYC).", "PBEsol+U search for the lowest filling of the orbitals (14 atoms, 3×3×3 k-mesh, spin-polarised, light settings): 10 s on 4 vCPUs (AMD EPYC).", "Together these used 83 vCPU-minutes."]}}